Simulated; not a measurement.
{"formula": "Rb3Na3CrBr8", "space_group": "C2/m", "property": "electric field gradients and quadrupole couplings", "method": {"name": "r²SCAN+U+rVV10 (U = 1 eV on Cr)", "program": "dft", "known_error": "In our tests on 74 crystals, none a known magnet or with a U, 83 quadrupole couplings lay typically 10% from the measured ones, but small ones can be far off, and in four salts with nearly degenerate d orbitals Fe's Mössbauer splittings were mostly 1.6 to 3 times too large."}, "notes": ["The gradients are for atoms at rest. Vzz is the tensor's principal value of largest size. A coupling is the size of eQVzz/h, for the isotope's tabulated quadrupole moment Q (Stone, IAEA, INDC(NDS)-0833, 2021). A site's number counts its element's sites in the structure's order.", "The gradients are those of the magnetic state, whose order, uneven filling of the orbitals or slight distortion can give a site a gradient or an asymmetry that the structure's symmetry forbids. Where it makes a site's atoms differ, the largest is given. An NQR line leaves out the hyperfine field of that order, which would split it.", "The remaining notes are on the crystal's structure and ground state.", "In our tests on five chlorides and bromides, the gap in r²SCAN with a U was up to 1.5 eV too narrow.", "r²SCAN+U+rVV10 can choose the wrong magnetic order, or give one to a crystal that really has none.", "With a U, an order of the d orbitals can distort a crystal far more than it really does."], "caution": "Some of these results are doubtful; see the notes after them.", "structure": {"cell": {"a": 14.99, "b": 8.49, "c": 9.246, "beta": 123.03}, "sites": [["Rb", "2a", 0, 0, 0], ["Rb", "4e", 0.25, 0.25, 0], ["Na", "2d", 0, 0.5, 0.5], ["Na", "4f", 0.25, 0.25, 0.5], ["Cr", "2c", 0, 0, 0.5], ["Br", "4i", 0.2434, 0, 0.715], ["Br", "4i", 0.2644, 0, 0.2912], ["Br", "8j", 0.0109, 0.219, 0.314]], "relaxed_in": "r²SCAN+U+rVV10 (U = 1 eV on Cr)", "starting_structure": "a calculated one from the Alexandria database"}, "values": {"sites": {"Rb1": {"Vzz_1e21_V_per_m2": -4.99, "asymmetry": 0.29, "isotope": "87Rb", "quadrupole_coupling_size_MHz": 16.1, "highest_NQR_line_MHz": 8.16}, "Rb2": {"Vzz_1e21_V_per_m2": -4.9, "asymmetry": 0.25, "isotope": "87Rb", "quadrupole_coupling_size_MHz": 15.8, "highest_NQR_line_MHz": 7.99}, "Na1": {"Vzz_1e21_V_per_m2": 0.47, "asymmetry": 0.03, "isotope": "23Na", "quadrupole_coupling_size_MHz": 1.17, "highest_NQR_line_MHz": 0.587}, "Na2": {"Vzz_1e21_V_per_m2": 0.43, "asymmetry": 0.61, "isotope": "23Na", "quadrupole_coupling_size_MHz": 1.09, "highest_NQR_line_MHz": 0.575}, "Cr": {"Vzz_1e21_V_per_m2": -7.12, "asymmetry": 0.05, "isotope": "53Cr", "quadrupole_coupling_size_MHz": 25.8, "highest_NQR_line_MHz": 12.9}, "Br1": {"Vzz_1e21_V_per_m2": 3.09, "asymmetry": 0.47, "Vzz_axis": "towards a neighbouring Cr", "isotope": "79Br", "quadrupole_coupling_size_MHz": 23.0, "highest_NQR_line_MHz": 11.9}, "Br2": {"Vzz_1e21_V_per_m2": -1.86, "asymmetry": 0.84, "Vzz_axis": "along b", "isotope": "79Br", "quadrupole_coupling_size_MHz": 13.9, "highest_NQR_line_MHz": 7.71}, "Br3": {"Vzz_1e21_V_per_m2": 14.7, "asymmetry": 0.11, "Vzz_axis": "towards a neighbouring Cr", "isotope": "79Br", "quadrupole_coupling_size_MHz": 110, "highest_NQR_line_MHz": 54.9}}}, "ground_state": {"method": "r²SCAN+U+rVV10", "program": "dft", "energy_above_hull_meV_per_atom": 47, "magnetic_order": "ferromagnetic", "kind_of_order_is_decided_in_this_method": false}, "notes_on_the_results": {"notes": ["By Löwdin's projections, Br1's p orbital along the axis of Vzz holds 1.91 electrons, and the two across it 1.92 each on average; Br2's p orbital along the axis of Vzz holds 1.93 electrons, and the two across it 1.92 each on average; Br3's p orbital along the axis of Vzz holds 1.80 electrons, and the two across it 1.93 each on average. These counts move charge from anions to cations, so they compare only between sites with like neighbours, and to about 0.03 electron. In our tests an imbalance of under 0.2 electron followed the gradient poorly.", "Where the asymmetry is near 1, Vzz's sign and axis say little.", "The remaining notes are on the crystal's structure and ground state.", "The crystal's relaxation began in space group R-3m with 15 atoms in the primitive cell, and didn't keep that symmetry.", "The magnetic order is undecided, since the lowest states are too close to rank with confidence. The spins lie 8.5 Å or more apart and hardly couple, so they would be paramagnetic at all but the lowest temperatures.", "The electrons with a U may settle in several states, and this is the lowest that a search found in this cell."]}, "run_times": {"this_property": ["r²SCAN+U+rVV10 single point with electric field gradients (15 atoms, 96 k-points, spin-polarised): 37 s on 16 vCPUs (AMD EPYC).", "r²SCAN+U+rVV10 single point (15 atoms, 96 k-points, spin-polarised): 34 s on 16 vCPUs (Intel Xeon).", "Together these used 19 vCPU-minutes."]}}